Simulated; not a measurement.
{"formula": "CaGa4O7", "space_group": "C2/c", "property": "point defect", "of": {"defect": "O vacancy", "site_is_one_of": [["O", "4e", 0, 0.464, 0.25], ["O", "8f", 0.1136, 0.25, 0.6355], ["O", "8f", 0.1141, 0.0659, 0.0935], ["O", "8f", 0.1929, 0.4384, 0.0801]]}, "method": {"name": "DD-RSH-CAM supercell at one k-point, with the atoms held where r²SCAN left them after a search in PBEsol, and corrected for its size", "program": "VASP 6.6.1, with our DFT code for the band gap and the permittivities, and pydefect 0.10.1 for the correction", "known_error": "Seven anion vacancies' levels were 0.2 eV from measured ones on average."}, "notes": ["Only the nearest neighbours are listed, so longer bonds may be left out.", "In our tests on nine oxides of Zn, Cd or main-group metals, DD-RSH-CAM's gap was always wider than the measured one, by 0.7 eV on average. So this gap may be too wide, and levels may lie nearer one edge or both than is given.", "The remaining notes are on the crystal's structure and ground state.", "The gap in r²SCAN is typically 20 to 30% too narrow, by our tests."], "caution": "Some of these results are doubtful; see the notes after them.", "values": {"host_band_gap_eV": 6.52, "stable_charges": [2, 0], "further_charges_may_be_stable": true, "transition_levels": [{"charges": "+2/0", "above_valence_band_eV": 4.37, "below_conduction_band_eV": 2.15}]}, "structure": {"cell": {"a": 13.113, "b": 9.119, "c": 5.617, "beta": 104.78}, "sites": [["Ca", "4e", 0, 0.2066, 0.25], ["Ga", "8f", 0.121, 0.4365, 0.7447], ["Ga", "8f", 0.16, 0.0852, 0.8134], ["O", "4e", 0, 0.464, 0.25], ["O", "8f", 0.1136, 0.25, 0.6355], ["O", "8f", 0.1141, 0.0659, 0.0935], ["O", "8f", 0.1929, 0.4384, 0.0801]], "relaxed_in": "r²SCAN", "starting_structure": "a measured one from the Crystallography Open Database"}, "ground_state": {"method": "r²SCAN", "program": "our DFT code", "energy_above_hull_meV_per_atom": 0, "magnetic_order": "none"}, "notes_on_the_results": {"notes": ["Charges from +2 to 0 were calculated, in a supercell of 96 atoms whose images lie 10.7 Å apart. There, at one mean-value k-point, away from Γ, VASP relaxed ten defect structures with PBEsol, and then, with r²SCAN, the best at each charge that the defect held. A relaxation stops, often at its first step in the second functional, once it is predicted to gain under 4 meV more in the first or 8 meV in the second, and that gain is counted. One that runs out of steps may have up to 50 meV left. The size correction (after Kumagai and Oba) uses a static permittivity of 7.0 to 15.1 by axis. Of the four sites that O has, only three were calculated.", "VASP then ran DD-RSH-CAM on three of the defect's structures and on the perfect cell, with the atoms held. Those are the states that were stable in r²SCAN or might become so, and the hybrid hasn't tested any other charge. The valence-band top is the perfect cell's highest level, moved by r²SCAN's step from its k-point to the true top, and the gap of 6.5 eV is DD-RSH-CAM's by our DFT code. DD-RSH-CAM's share of exact exchange falls from 100% at short range to 32% at long range, which is the inverse of the crystal's electronic permittivity, and is half way between at 0.4 Å.", "As the Fermi level rises through the gap, the defect's charge goes from +2 to 0. (+2/0) lies 4.37 eV above the valence-band top and 2.15 eV below the conduction-band bottom. It takes more than one electron at once (negative U), and there the charge +1 lies 0.97 eV higher. No negative state was found to be stable in the gap.", "Counting from the valence-band top, the study from r²SCAN's energies, in HSE06's gap of 4.5 eV, has (+2/0) at 2.60 eV. That puts (+2/0) 1.88 eV below HSE06's conduction-band bottom.", "At a charge of +2, one Ga atom nearby moves 1.0 Å away from the site, and then has 4 O at 1.77 to 1.99 Å, while one other Ga atom moves 1.0 Å away from the site. At a charge of 0, its 2 nearest Ga (at first 1.83 Å away) move about 0.25 Å inwards.", "At a charge of 0, DD-RSH-CAM leaves a force of 0.8 eV/Å, net of any in the perfect cell, on an atom, so that state might gain up to some tenths of an eV by relaxing.", "It didn't settle on every site, so a lower one may have been missed. No run was made at a negative charge, since the search stops where PBEsol shows no level of the defect's own for more electrons, so such a state isn't ruled out."]}, "run_times": {"this_property": ["Our DFT code, r²SCAN DFPT permittivity and Born charges with their ground state (24 atoms, 32 k-points, further k-points of its own for the field's response): 33 s on 16 vCPUs (AMD EPYC).", "Our DFT code, RPA@r²SCAN dielectric matrix at one q-point with its ground state (24 atoms, 2 k-points, 1,355 empty bands, 150 eV screening cutoff): 48 s on 16 vCPUs (Intel Xeon).", "Our DFT code, DD-RSH-CAM single point (24 atoms, 24 k-points): 67 s on 16 vCPUs (Intel Xeon 6975P-C).", "Our DFT code, DD-RSH-CAM's screened stand-in single point with band energies (24 atoms, 24 k-points, bands at 1 k-point): 2.6 min on 16 vCPUs (AMD EPYC).", "Our DFT code, r²SCAN single point (24 atoms, 32 k-points): 11 s on 4 vCPUs (Intel Xeon 6975P-C).", "Our DFT code, HSE06 single point with band energies (24 atoms, 24 k-points, bands at 1 k-point): 82 s on 16 vCPUs (AMD EPYC).", "Our DFT code, r²SCAN single point with band energies (24 atoms, 60 k-points, bands at 4 k-points): 18 s on 4 vCPUs (Intel Xeon 6975P-C).", "Our DFT code, r²SCAN DFPT Γ-point phonons, permittivity and Born charges with their ground state (24 atoms, 32 k-points, further k-points of its own for the field's response): 77 s on 16 vCPUs (AMD EPYC).", "pydefect, finite-size charge corrections, 10 runs: 2 to 3 s each on 4 vCPUs, summing to 23 s.", "Its runs, timed or not, include those on the perfect crystal, and the semilocal search for the defect's structures."]}}